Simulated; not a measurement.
{"formula": "W2OsB2", "space_group": "Pnnm", "property": "electric field gradients and quadrupole couplings", "method": {"name": "r²SCAN", "program": "dft", "known_error": "These runs use's own PAW data, which differ from the ground state's."}, "notes": ["The gradients are for atoms at rest. Vzz is the tensor's principal value of largest size. A coupling is the size of eQVzz/h, for the isotope's tabulated quadrupole moment Q (Stone, IAEA, INDC(NDS)-0833, 2021). A site's number counts its element's sites in the structure's order.", "Spin–orbit coupling is left out, which can move the gradients at and beside W and Os. In our tests it moved some heavy elements' by next to nothing, and Bi's in Bi₂Se₃ by over half."], "caution": "The crystal's structure or ground state is in some doubt; see the notes after the results.", "structure": {"cell": {"a": 7.547, "b": 9.638, "c": 3.068}, "sites": [["W", "4g", 0.0736, 0.1397, 0], ["W", "4g", 0.308, 0.8685, 0], ["Os", "4g", 0.1185, 0.6065, 0], ["B", "4g", 0.3767, 0.2674, 0], ["B", "4g", 0.3848, 0.4605, 0]], "relaxed_in": "r²SCAN", "starting_structure": "a calculated one from the Materials Project"}, "values": {"sites": {"W1": {"Vzz_1e21_V_per_m2": 4.25, "asymmetry": 0.32}, "W2": {"Vzz_1e21_V_per_m2": 5.5, "asymmetry": 0.5}, "Os": {"Vzz_1e21_V_per_m2": 18.2, "asymmetry": 0.58, "Vzz_axis": "along c", "isotope": "189Os", "quadrupole_coupling_size_MHz": 379, "highest_NQR_line_MHz": 200}, "B1": {"Vzz_1e21_V_per_m2": -0.48, "asymmetry": 0.07, "isotope": "11B", "quadrupole_coupling_size_MHz": 0.474, "highest_NQR_line_MHz": 0.237}, "B2": {"Vzz_1e21_V_per_m2": -0.43, "asymmetry": 0.16, "isotope": "11B", "quadrupole_coupling_size_MHz": 0.42, "highest_NQR_line_MHz": 0.211}}}, "ground_state": {"method": "r²SCAN", "program": "dft", "energy_above_hull_meV_per_atom": 35, "magnetic_order": "none"}, "notes_on_the_results": {"notes": ["By Löwdin's projections in the DFT code, Os's d orbitals hold 6.91 electrons, and dxy + dx²−y² − (dxz + dyz)/2 − dz² is +0.07, with z along the axis of Vzz. These counts move charge from anions to cations, so they compare only between sites with like neighbours, and to about 0.03 electron. A positive imbalance makes Vzz more positive, but uneven p orbitals, which aren't counted, often outweigh it.", "At W1, W2, B1 and B2, a coarser mesh of k-points may change the gradient by up to a quarter, or by 0.04 × 10²¹ V/m² where it is small.", "We haven't compared a gradient at W1, W2 and Os with measurement, so the known error doesn't cover it.", "The remaining notes are on the crystal's structure and ground state.", "Learned potentials relaxed some other structures of this formula and put them higher, and DFT didn't calculate them, so one may still be lower."]}, "run_times": {"this_property": ["r²SCAN single point with electric field gradients (20 atoms, 840 k-points): 3.5 min on 4 vCPUs (Intel Xeon).", "r²SCAN single point with electric field gradients on a coarser k-mesh as a check (20 atoms, 400 k-points): 71 s on 4 vCPUs (Intel Xeon).", "r²SCAN single point (20 atoms, 400 k-points): 19 s on 16 vCPUs (AMD EPYC).", "Together these used 24 vCPU-minutes."]}}